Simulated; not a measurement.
{"subject": "Diffusion of one Zn adatom on Al(111)", "series": ["Adatoms on Al(111), in which the adatom changes", "Zn adatoms on metals' close-packed faces, in which the substrate's metal changes"], "substrate": "The cell has Al₆₄ and one adatom, in 11.28 × 11.28 Å at 60°, and is 22.4 Å high. It was cut from the fcc crystal (a = 3.990 Å in r²SCAN+rVV10), with close-packed rows along x, and its lowest 32 atoms are held. The clean slab was relaxed in each semilocal method, also from one random shake, which found nothing lower by over 0.02 eV. No other reconstruction was tried, whatever the real face does.", "method": {"r²SCAN+rVV10": "Plane-wave PAW in the DFT code, with a cutoff of 450 eV (the middle of a smooth one), 3 × 3 k-points centred on Γ, Gaussian smearing of 0.15 eV extrapolated to zero, and a dipole correction. Sites and saddles were run without spin, unless a test of each found a lower magnetic state. Each site and saddle is converged to 0.03 eV/Å on DFT's own forces, and each saddle's DFT curvature along its path is negative or nearly zero, unless a doubt says otherwise. Forces had an SCF tolerance of 1e-6 eV an atom, which is looser than the default. Each energy had the default, and the program's search for lower electronic states.", "PBEsol": "Converged in the same way at its own lattice constant (+0.6%), with a cutoff of 420 eV. Its points began at r²SCAN+rVV10's, and it had no search of its own for other sites or paths.", "RPBE": "Converged in the same way at its own lattice constant (+1.9%), with a cutoff of 420 eV. Its points began at r²SCAN+rVV10's, and it had no search of its own for other sites or paths.", "search": "The learned potential PET-MAD-S v1.6.0 and then PET-OMAD-S v1.0.0, corrected to this case's 18 r²SCAN+rVV10 points, proposed the structures. From 6 unlike places it found 2 sites and traced 2 paths between sites, and 4 exchanges with one surface atom, of which DFT followed the lowest if it came within about 0.6 eV of the hops. Every energy here is DFT's, but which sites a saddle joins, and the stability of each point in other directions, rest on that corrected potential. An exchange that DFT didn't follow can still end far below the adatom's lowest site.", "left_out": "The energies have no zero-point or thermal part, and no spin–orbit coupling. The cell is neutral, and the surface has no defects but those named."}, "known_errors": ["Against 87 measured barriers on flat faces, mostly of metals, r²SCAN+rVV10's median error is 26% (0.08 eV), more often too high than too low, which misses our mark of 20%. Between cases that share an adatom or a substrate and differ by over 0.1 eV, it has the right order in 169 of 186 pairs, with a mean error of 47% of the mean difference. The measurements have errors too, and those of different laboratories sometimes differ severalfold. On the 67 that all three have, the median errors are 25% in r²SCAN+rVV10, 26% in PBEsol and 19% in RPBE.", "Against 26 measured adsorption energies of metal atoms, nearly all on metals, r²SCAN+rVV10's median error is 26% (0.53 eV; always guessing the measured median gives 15%), and it binds too strongly in 21. That misses our mark of 10%.", "A harder search from other starts, begun on another potential, was made for 24 random cases of this sort. It changed none of 31 barriers by over 0.03 eV, and 2 more had a value in only one of the searches. Rearranged structures are only met by chance, and it met one over 0.1 eV below the usual search's lowest in 1 of those cases. In one its lowest site was 1.6 eV (20%) higher.", "In 15 random cases on flat metals, two more layers with a finer k-mesh and more vacuum changed barriers by a mean of 0.01 eV (2% of their mean size) and at most 0.03 eV, and adsorption energies by a mean of 0.04 eV (1% or less of their mean size) and at most 0.14 eV. In 1 case the larger cell gave no barrier. In one more the two cells' lowest sites were unlike structures, 2.8 eV apart.", "In 11 random cases on flat metals, a wider cell changed barriers by a mean of 0.01 eV (3% of their mean size) and at most 0.07 eV, and adsorption energies by a mean of 0.04 eV (1% of their mean size) and at most 0.11 eV. In one more the two cells' lowest sites were unlike structures, 1.1 eV apart."], "meanings": "An adsorption energy is from the clean slab and the free atom, and is negative where the atom binds. A barrier for hopping is the highest saddle on the lowest route that was found from the adatom's lowest site to a copy of it, less that site's energy. A structure counts as rearranged, and not as a site, if an atom of the slab has left its place, or if the adatom lies over 2 Å below where it would touch the slab from above (by covalent radii).", "energies_eV": {"barrier for hopping, in the easiest direction": {"r²SCAN+rVV10": 0.063, "PBEsol": 0.054, "RPBE": 0.049}, "adsorption energy": {"r²SCAN+rVV10": -0.955, "PBEsol": -0.962, "RPBE": -0.42}}, "agreement_between_methods": ["The barrier for hopping spans 0.014 eV among these 3 methods, or 25% of their mean size.", "The adsorption energy spans 0.542 eV among these 3 methods, or 70% of their mean size.", "They agree on the sign of each energy that more than one of them gives."], "rates_per_second": {"about": "At 25, 100, 250 and 400 °C, for crossing one copy of that saddle from the site that its barrier counts from, by transition-state theory with no tunnelling or recrossing. Every method takes r²SCAN+rVV10's prefactors, which treat the adatom alone, on a held slab, as a quantum harmonic oscillator. The prefactors haven't been checked against measurements, and an error of 0.1 eV in a barrier changes a rate 49-fold at 25 °C and 5.6-fold at 400 °C.", "hopping, in the easiest direction": {"prefactor": "1.6e12, 1.6e12, 1.6e12, 1.6e12 (from vibrations of 2.1, 2.1 and 3.5 THz at the site, and 2.8 and 3.5 THz across the saddle)", "note": "The barrier is under 3 kT from 25 °C in r²SCAN+rVV10, PBEsol and RPBE. The motion is then no longer by separate hops, and the rate is only a scale.", "r²SCAN+rVV10": "1.4e11, 2.2e11, 3.9e11, 5.3e11", "PBEsol": "1.9e11, 2.9e11, 4.7e11, 6.2e11", "RPBE": "2.3e11, 3.4e11, 5.3e11, 6.7e11", "fastest_over_slowest": "1.7, 1.5, 1.4, 1.3"}}, "routes_in_r²SCAN+rVV10": {"barrier for hopping, in the easiest direction": "Routes of this height span the whole plane. On the corrected potential one of them has 2 moves, of 1.6 and 1.6 Å, and advances by (2.8, 0.0) Å."}, "sites_and_saddles_in_r²SCAN+rVV10": {"lowest site": {"place": "an hcp hollow (above an atom of the second layer)", "nearest_neighbours_A": "3 Al at 2.61", "height_over_the_clean_slab's_outermost_atom_A": 1.99, "most_displaced_atom_of_the_slab": "Al, by 0.06 Å", "adatom's_Hirshfeld_moment_muB": 0.0, "change_in_the_work_function_eV": 0.03, "atoms_around_the_adatom_A": "Zn 0.00 0.00 0.00; Al -1.46 0.84 -1.99; Al 1.46 0.84 -1.99; Al 0.00 -1.69 -1.99; Al 0.00 3.27 -1.98; Al 2.83 -1.64 -1.98; Al -2.84 -1.64 -1.98"}, "saddle of the hop": {"energy_over_the_lowest_site_eV": 0.063, "place": "a bridge", "nearest_neighbours_A": "2 Al at 2.55, 1 Al at 2.97", "height_over_the_clean_slab's_outermost_atom_A": 1.99, "most_displaced_atom_of_the_slab": "Al, by 0.13 Å", "adatom's_Hirshfeld_moment_muB": 0.0, "change_in_the_work_function_eV": 0.04, "adatom's_rough_share_of_the_motion_along_the_path": 0.97, "atoms_around_the_adatom_A": "Zn 0.00 0.00 0.00; Al 1.53 -0.15 -2.04; Al -1.53 -0.15 -2.04; Al 0.00 2.26 -1.92; Al 0.00 -2.53 -1.93; Al 2.84 2.32 -1.99; Al -2.84 2.32 -1.99"}, "other site 1": {"energy_over_the_lowest_site_eV": 0.038, "place": "an fcc hollow (above no atom of the second layer)", "nearest_neighbours_A": "2 Al at 2.62, 1 Al at 2.63", "height_over_the_clean_slab's_outermost_atom_A": 1.99, "most_displaced_atom_of_the_slab": "Al, by 0.06 Å", "adatom's_Hirshfeld_moment_muB": 0.0, "change_in_the_work_function_eV": 0.05, "atoms_around_the_adatom_A": "Zn 0.00 0.00 0.00; Al 1.45 -0.85 -2.01; Al -0.02 1.69 -2.01; Al -1.47 -0.85 -2.00; Al 2.81 1.62 -1.99; Al -0.01 -3.26 -1.99; Al -2.84 1.63 -1.99"}}, "clean_surface": {"work_function_eV": {"r²SCAN+rVV10": 4.14, "PBEsol": 4.09, "RPBE": 3.94}}, "free_atom": {"moment_muB": {"r²SCAN+rVV10": 0.0, "PBEsol": 0.0, "RPBE": 0.0}}, "run_times": ["r²SCAN+rVV10 relaxation of a bulk metal in the DFT code (1 atoms): 7 s on 8 vCPUs (AMD EPYC).", "r²SCAN+rVV10 relaxation of a clean slab (64 atoms): 74 s on 16 vCPUs (AMD EPYC).", "search for sites and paths on the learned potential PET-MAD-S v1.6.0 (65 atoms): 236 s on 8 vCPUs (AMD EPYC).", "r²SCAN+rVV10 single points that steer the search in the DFT code, 3 runs (65 atoms): 63 to 111 s each on 16 vCPUs (Intel Xeon).", "search for sites and paths on the learned potential PET-OMAD-S v1.0.0, corrected to the DFT points so far, 2 runs (65 atoms): 202 s each on 8 vCPUs (AMD EPYC).", "r²SCAN+rVV10 points that settle a minimum, and its search for lower states, in the DFT code, 2 runs (65 atoms): 152 to 326 s each on 16 vCPUs (Intel Xeon).", "r²SCAN+rVV10 points that settle a saddle, and its search for lower states, in the DFT code (65 atoms): 174 s on 16 vCPUs (AMD EPYC).", "r²SCAN+rVV10 single point of a clean slab, with the search for lower states, in the DFT code (64 atoms): 85 s on 16 vCPUs (AMD EPYC).", "r²SCAN+rVV10 states of a free atom in the DFT code (1 atoms): 23 s on 8 vCPUs (AMD EPYC).", "r²SCAN+rVV10 single points for the adatom's vibrations in the DFT code, 2 runs (65 atoms): 142 s each on 16 vCPUs (AMD EPYC 9755).", "PBEsol relaxation of a bulk metal in the DFT code (1 atoms): 5 s on 8 vCPUs (AMD EPYC).", "PBEsol relaxation of a clean slab, 2 runs (64 atoms): 7 to 40 s each on 16 vCPUs (AMD EPYC).", "PBEsol single point of a clean slab, with the search for lower states, in the DFT code (64 atoms): 60 s on 16 vCPUs (AMD EPYC).", "PBEsol states of a free atom in the DFT code (1 atoms): 11 s on 8 vCPUs (AMD EPYC).", "PBEsol points that settle a minimum, and its search for lower states, in the DFT code, 2 runs (65 atoms): 133 to 147 s each on 16 vCPUs (Intel Xeon).", "PBEsol points that settle a saddle, and its search for lower states, in the DFT code (65 atoms): 94 s on 16 vCPUs (AMD EPYC).", "RPBE relaxation of a bulk metal in the DFT code (1 atoms): 6 s on 8 vCPUs (AMD EPYC).", "RPBE relaxation of a clean slab, 2 runs (64 atoms): 7 to 44 s each on 16 vCPUs (AMD EPYC).", "RPBE single point of a clean slab, with the search for lower states, in the DFT code (64 atoms): 57 s on 16 vCPUs (AMD EPYC).", "RPBE states of a free atom in the DFT code (1 atoms): 7 s on 8 vCPUs (AMD EPYC).", "RPBE points that settle a minimum, and its search for lower states, in the DFT code, 2 runs (65 atoms): 103 to 138 s each on 16 vCPUs (Intel Xeon).", "RPBE points that settle a saddle, and its search for lower states, in the DFT code (65 atoms): 64 s on 16 vCPUs (AMD EPYC)."]}